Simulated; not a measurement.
{"title": "The resistivity that dilute In adds to Ir", "method": "Plane-wave PAW DFT in our DFT code, at 570 eV with a Fermi–Dirac smearing of 0.1 eV. In a small cell of 64 sites, r²SCAN relaxed each defect from one or more shaken starts with no symmetry, and the lowest end was searched for lower electronic and magnetic states in each functional but LAK, which is run without spin, and only where r²SCAN finds no moment. A moment that gains under 0.01 eV is dropped. That form, and up to two within 0.2 eV of it, were then relaxed with their symmetry held in a large cell of 216 sites at the crystal's own lattice, which chose between them. The resistivity is that of a lone defect in the infinite metal, to all orders in the large cell's self-consistent potential (on 4×4×4 k-points), and is averaged over its equivalent sites and orientations. One at.% is one defect for each 100 of the crystal's atoms. PBEsol, RPBE and LAK take the same structure, scaled to their own volume of the crystal. It's the cold, dilute limit, with no phonons, clusters or Kondo effect, and with no spin–orbit coupling unless that is named.", "our tests": "In our r²SCAN tests on about ten symmetric defects in six good metals, a denser mesh or a smearing of 0.04 eV changed the resistivity by at most 2%, and a cell of half the size by at most 4% (or 5% for one very weak scatterer). On 28 impurities' places, about twice as many fresh starts of the same kinds found nothing lower by more than about 0.01 eV, but other kinds of start often did. The functionals' spread is no bound on the error. Where H, B, C, N, O, F, P, S, Cl or Ar stands for a host atom, it was also searched from farther off that site. That found a lower form or pair at about one site in five, as their records say. Other guests had that search only in a few roomy hosts. About 600 of the searched sites also had a wider search in VASP, which led to a still lower form or pair at about 4% of them, so some of the rest probably have one too.", "lab check": "This method passed its lab check on elemental metals. The main method differed from the measured residual resistivities of 67 solutes and vacancies, in 12 elemental metals, by 30% on average, where our limit for passing is 35%. The 6 vacancies were off by a factor of 1.6 on average (5 too high), and the 12 solutes in cobalt by a factor of 1.6 on average (11 too low). The worst was a magnetic solute, too low by a factor of 4.9 in r²SCAN, but within a quarter in three other functionals. The main method differed from 6 less certain values, among them Ru's only two, by a factor of 2.3 on average. We found no measurement for Rh, Ir or a compound.", "host": {"formula": "Ir", "structure": "fcc", "space group": "Fm-3m (225)", "a, b and c in r²SCAN, Å": [3.846, 3.846, 3.846]}, "defects": [{"defect": "In on the Ir site", "the added resistivity in the dilute limit, in µΩ·cm per at.%, as a mean over directions": {"r²SCAN": 4.08, "PBEsol": 4.06, "RPBE": 4.08, "LAK": 4.18}, "the methods' range, as % of their mean": 3, "that resistivity from the small cell, in r²SCAN": {"relaxed": 4.16, "with the host's atoms left on their sites": 3.95, "relaxed, with spin–orbit coupling": 4.73}, "the relaxed defect, in r²SCAN": {"nearest atoms' distances from it, Å (and those of their sites in the perfect crystal)": ["12 Ir at 2.77 (2.72)"], "largest move of a host atom, Å": 0.05, "swelling of the crystal at a fixed number of sites, Å³, from the stress": 4.8, "Bader charge, e": 1.04}, "search": {"starts": 1}}], "series": ["The resistivity of In in place of an atom in conductors for wiring", "The resistivity of foreign atoms on the Ir site of Ir"], "structures, in r²SCAN": {"crystal": {"primitive vectors, Å": [[0.0, 1.9228, 1.9228], [1.9228, 0.0, 1.9228], [1.9228, 1.9228, 0.0]], "atoms, Å": ["Ir 0 0 0"], "supercell, in primitive vectors": [[6, 0, 0], [0, 6, 0], [0, 0, 6]]}, "In on the Ir site": {"place in the crystal, Å": [0.0, 0.0, 0.0], "nearest atoms, from there": ["In 0 0 0", "Ir 1.956 1.956 0", "Ir -1.956 -1.956 0", "Ir 1.956 0 1.956", "Ir 0 -1.956 1.956", "Ir -1.956 0 -1.956", "Ir 0 1.956 -1.956", "Ir 0 1.956 1.956", "Ir -1.956 0 1.956", "Ir -1.956 1.956 0", "Ir 0 -1.956 -1.956", "Ir 1.956 0 -1.956", "Ir 1.956 -1.956 0", "Ir 0 0 3.836", "Ir 0 3.836 0", "Ir -3.836 0 0", "Ir 3.836 0 0", "Ir 0 -3.836 0", "Ir 0 0 -3.836"]}}, "run_times": ["r²SCAN relaxation of the perfect crystal in our DFT code (1 atoms): 4 s on 8 vCPUs (AMD EPYC).", "r²SCAN relaxations from several starts, without symmetry, in our DFT code (64 atoms): 613 s on 16 vCPUs (AMD EPYC).", "r²SCAN search for lower electronic states in our DFT code (64 atoms): 370 s on 16 vCPUs (AMD EPYC).", "PBEsol stresses of the perfect crystal, for its volume, in our DFT code (1 atoms): 7 s on 8 vCPUs (AMD EPYC).", "PBEsol search for lower electronic states in our DFT code (64 atoms): 128 s on 16 vCPUs (AMD EPYC).", "RPBE stresses of the perfect crystal, for its volume, in our DFT code (1 atoms): 7 s on 8 vCPUs (AMD EPYC).", "RPBE search for lower electronic states in our DFT code (64 atoms): 137 s on 16 vCPUs (AMD EPYC).", "r²SCAN relaxation in our DFT code (216 atoms): 339 s on 16 vCPUs (AMD EPYC).", "r²SCAN residual resistivity in our DFT code, 3 runs (64 to 216 atoms): 41 to 690 s each on 16 vCPUs (AMD EPYC, Intel Xeon).", "PBEsol residual resistivity in our DFT code (216 atoms): 535 s on 16 vCPUs (AMD EPYC).", "RPBE residual resistivity in our DFT code (216 atoms): 515 s on 16 vCPUs (AMD EPYC).", "LAK stresses of the perfect crystal, for its volume, in our DFT code (1 atoms): 8 s on 8 vCPUs (AMD EPYC).", "LAK residual resistivity in our DFT code (216 atoms): 337 s on 16 vCPUs (AMD EPYC).", "r²SCAN+SOC residual resistivity in our DFT code (64 atoms): 630 s on 16 vCPUs (AMD EPYC).", "r²SCAN single point on the perfect supercell in our DFT code, 2 runs (64 to 216 atoms): 8 to 52 s each on 16 vCPUs (AMD EPYC).", "PBEsol single point on the perfect supercell in our DFT code (216 atoms): 41 s on 16 vCPUs (AMD EPYC).", "RPBE single point on the perfect supercell in our DFT code (216 atoms): 55 s on 16 vCPUs (AMD EPYC).", "r²SCAN stresses of the perfect crystal, for its volume, in our DFT code (1 atoms): 6 s on 8 vCPUs (AMD EPYC)."]}